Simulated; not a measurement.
{"formula": "Tl2UF7", "space_group": "C2/c", "property": "effective masses", "method": {"name": "r²SCAN+U without spin–orbit coupling or phonons, as the bare bands' conductivity masses, averaged over each edge's carriers at 300 K", "program": "The DFT code and BoltzTraP2 26.3.1"}, "notes": ["A carrier's mass is the harmonic mean over directions.", "The distance to the next band is the least at one k-point, among the states within 0.1 eV of the edge.", "The moments are held in their order, which a real crystal may have lost at 300 K. Another order, even of nearly the same energy, can halve or double a heavy mass.", "Values are capped at 50 mₑ. A heavier mass is only rough, and the interpolation's noise can make it far too light.", "These masses can depend strongly on the U, and with the same U two codes differed by a quarter in one of our tests. Real carriers in such a crystal may hop as small polarons, which are left out.", "In reality an actinide's 5f bands are much changed by spin–orbit coupling and by correlation, which are left out, so the figures for any edge that is made of them are only a rough guide.", "Coordinates of k are in the reciprocal axes of the conventional cell.", "The remaining notes are on the crystal's structure and ground state.", "The ground state's moments on uranium are the spins alone, without the orbital moments that spin–orbit coupling brings. The real moments on uranium, and their order, may be quite different, or they may vanish.", "In our tests on UO₂, CeO₂ and CeF₃, the gap in r²SCAN+U was about 1 to 3 eV too narrow (against the measured gaps in Chen and Kaltsoyannis, J. Phys. Chem. C 126, 11426, 2022; Lukens et al., Chemical Science, 2023; and Itoh et al., Journal of Luminescence, 2009).", "With spin–orbit coupling a gap in r²SCAN+U is usually too narrow, so it needn't be nearer the real one than the gap without.", "r²SCAN+U can choose the wrong magnetic order, or give one to a crystal that really has none."], "caution": "Some of these results are doubtful; see the notes after them.", "values": {"electron_mass_mₑ": "over 50", "electron_masses_by_direction_mₑ": {"along b": "over 50", "at 5° from a": "over 50", "at 5° from the normal to the ab plane": "over 50"}, "electron_density_of_states_mass_mₑ": 16, "effective_density_of_conduction_states_at_300_K_per_cm3": 1.7e+21, "conduction_bottom_at": "Γ", "distance_to_the_next_conduction_band_of_its_spin_eV": 0.15, "hole_mass_mₑ": "over 50", "hole_masses_by_direction_mₑ": {"at 9° from a": "over 50", "along b": "over 50", "at 9° from the normal to the ab plane": "over 50"}, "hole_density_of_states_mass_mₑ": 25, "effective_density_of_valence_states_at_300_K_per_cm3": 3.1e+21, "valence_top_at": "near k = (1, 0.29, −0.5)", "distance_to_the_next_valence_band_of_its_spin_eV": 0.66}, "structure": {"cell": {"a": 14.136, "b": 7.324, "c": 8.923, "beta": 129.04}, "sites": [["Tl", "8f", 0.173, 0.062, 0.2647], ["U", "4e", 0, 0.5718, 0.25], ["F", "4e", 0, 0.8647, 0.25], ["F", "8f", 0.078, 0.3715, 0.0413], ["F", "8f", 0.113, 0.3224, 0.4044], ["F", "8f", 0.171, 0.3671, 0.8251]], "relaxed_in": "r²SCAN+U (U = 1 eV on uranium)", "starting_structure": "a calculated one from the Alexandria database"}, "ground_state": {"method": "r²SCAN+U", "program": "dft", "energy_above_hull_meV_per_atom": 0, "magnetic_order": "antiferromagnetic", "kind_of_order_is_decided_in_this_method": false}, "notes_on_the_results": {"notes": ["Electrons, whose edge lies at Γ: 52 mₑ along b, 54 at 5° from a and 210 at 5° from the normal to the ab plane, with a harmonic mean of 70. Their density-of-states mass, with all bands and valleys, is 16.4 mₑ. At the edge's own wavevector, the next band of its spin lies 0.19 eV higher. Among the states within 0.1 eV of the edge, that vertical distance falls to about 0.15 eV.", "Holes, whose edge lies at a point near k = (1, 0.29, −0.5): 64 mₑ at 9° from a, 160 along b and 440 at 9° from the normal to the ab plane, with a harmonic mean of 120. Their density-of-states mass, with all bands and valleys, is 25.0 mₑ. At the edge's own wavevector, the next band of its spin lies 0.77 eV lower. Among the states within 0.1 eV of the edge, that vertical distance falls to about 0.66 eV.", "HSE06 puts the conduction bottom near k = (1, 0.29, −0.5), so the electrons' masses may differ from these.", "The gap of these bands, 2.11 eV, is well under HSE06's, 3.66, so their edges may be other states than the real ones, or have other shapes.", "The remaining notes are on the crystal's structure and ground state.", "The crystal's relaxation moved far from the starting structure.", "The magnetic order is undecided, since the lowest states are too close to rank with confidence.", "The gap depends on the order: in r²SCAN+U and on the same k-points, another state, with a net moment of 1.0 μB per formula unit, has a gap that is 0.08 eV narrower."], "on_the_method": {"known_error": "We have no test on magnets or on bands as narrow as its electrons' and holes', whose masses depend strongly on the functional and the U, and whose real carriers often hop as small polarons."}}, "run_times": {"this_property": ["r²SCAN+U single point with band energies, 5 runs (20 atoms, 5×5×5 k-mesh, spin-polarised): from 97 s (bands at 1 k-point) to 5.5 min (bands at 320 k-points) on 16 vCPUs, summing to 15 min.", "BoltzTraP2, band interpolation and Boltzmann transport (20 atoms, 16 bands, 46 irreducible k-points): 6 s on 4 vCPUs (Intel Xeon).", "Together these used 4.0 vCPU-hours."]}}